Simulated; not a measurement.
{"formula": "KCdScCl6", "space_group": "P-31c", "property": "effective masses", "method": {"name": "r²SCAN+rVV10 without spin–orbit coupling or phonons, as the bare bands' conductivity masses, averaged over each edge's carriers at 300 K", "program": "The DFT code and BoltzTraP2 26.3.1"}, "notes": ["A carrier's mass is the harmonic mean over directions.", "The distance to the next band is the least at one k-point, among the states within 0.1 eV of the edge.", "Spin–orbit coupling splits a degenerate valence top, and can make the holes' density-of-states mass lighter.", "Values are capped at 50 mₑ. A heavier mass is only rough, and the interpolation's noise can make it far too light.", "The remaining notes are on the crystal's structure and ground state.", "The gap of a halide in r²SCAN+rVV10 is typically 25 to 35% too narrow, by our tests."], "caution": "Some of these results are doubtful; see the notes after them.", "structure": {"cell": {"a": 6.664, "c": 13.168}, "sites": [["K", "2b", 0, 0, 0], ["Cd", "2c", "1/3", "2/3", 0.25], ["Sc", "2d", "2/3", "1/3", 0.25], ["Cl", "12i", 0.0149, 0.3783, 0.6395]], "relaxed_in": "r²SCAN+rVV10", "starting_structure": "a calculated one from the Alexandria database"}, "values": {"electron_mass_mₑ": 4.2, "electron_masses_by_direction_mₑ": {"in the ab plane": 2.8, "along c": "over 50"}, "electron_density_of_states_mass_mₑ": 4.8, "effective_density_of_conduction_states_at_300_K_per_cm3": 2.6e+20, "conduction_bottom_at": "Γ", "distance_to_the_next_conduction_band_eV": 0.0, "hole_mass_mₑ": 9.3, "hole_masses_by_direction_mₑ": {"in the ab plane": 6.9, "along c": 30}, "hole_density_of_states_mass_mₑ": 18, "effective_density_of_valence_states_at_300_K_per_cm3": 2e+21, "valence_top_at": "Γ", "distance_to_the_next_valence_band_eV": 0.0}, "ground_state": {"method": "r²SCAN+rVV10", "program": "dft", "energy_above_hull_meV_per_atom": 10, "magnetic_order": "none"}, "notes_on_the_results": {"notes": ["Electrons, whose edge lies at Γ: 2.80 mₑ in the ab plane and 170 along c, with a harmonic mean of 4.16. Their density-of-states mass, with all bands and valleys, is 4.76 mₑ. At the edge's own wavevector, the next band lies 0.02 eV higher. Among the states within 0.1 eV of the edge, that vertical distance falls to zero.", "Two bands meet at the valence top, to within 5 meV."], "on_the_method": {"known_error": "We have no test on bands as narrow as its electrons' and holes', whose masses depend strongly on the functional, and whose real carriers often hop as small polarons."}}, "run_times": {"this_property": ["r²SCAN+rVV10 single point with band energies, 4 runs (18 atoms, 32 k-points): from 9 s (bands at 24 k-points) to 31 s (bands at 320 k-points) on 16 vCPUs (AMD EPYC), summing to 95 s.", "r²SCAN+rVV10 single point with band energies, 2 runs (18 atoms, 32 k-points): 11 s (bands at 1 k-point) and 13 s (bands at 7 k-points) on 4 vCPUs (AMD EPYC).", "BoltzTraP2, band interpolation and Boltzmann transport (18 atoms, 17 bands, 119 irreducible k-points): 6 s on 4 vCPUs (AMD EPYC).", "Together these used 27 vCPU-minutes."]}}